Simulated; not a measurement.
{"material": "amorphous SiO₂/largely crystalline HfO₂ with an oxide layer of 50% Dy and 50% Nb", "family": "dipole layers between amorphous silica and largely crystalline hafnia", "design": {"dopant": "Dy", "codopant": "Nb", "share": 50}, "added_cations_1e14_per_cm2": {"Dy": 3.63, "Nb": 3.63}, "method": "Learned potentials made this structure. NEP89 quenched the two films, and PET-MAD relaxed them, and then, with every mass set to 25 u, melted the middle of the stack at 5000 K, held it at 3200 K for 4.5 ps, cooled it to 1400 K in 9 ps and then to 100 K, and relaxed it. r²SCAN in our DFT code at 500 eV (PAW, Γ point, dipole correction) then relaxed it for up to 12 steps, towards 0.12 eV/Å. Atoms tagged 0 stayed where the potentials put them, and those tagged 2 moved as one body. The undoped stacks' and crystalline oxides' values were calculated beforehand in our DFT code, with the same PAW files. A threshold shift is the vacuum step of a blank, which is the same stack with a layer of HfO₂, less this stack's. The learned potential is poor for open 4f shells, so it melted Y in place of Dy, and only the DFT relaxation tells the two apart. There Dy is trivalent, with its 4f electrons held in the core, so their levels are left out of the gap.", "check_against_measurements": "This method missed its check: for six elements, differences between mean shifts were 0.32 V off, where 0.25 was allowed and predicting no change gives 0.44. That supports a large change's direction, and not its size. The other quantities are unchecked. Measured with Dy alone, in other stacks: about −0.25 V from a 1 nm cap, of which an unknown share reached the interface (Van Elshocht et al., Journal of Vacuum Science and Technology B 27, 209, 2009). No measured shift was compared for Nb.", "limits": "There is no silicon channel, gate metal or fixed charge, and the layer was put at the interface by hand. The potentials have no explicit long-range electrostatics. PET-MAD's energies favour large dipoles more than r²SCAN's do, so it probably exaggerates differences between layers. The slab's free faces can set its gap. The melt's height is fixed by an assumed volume for each oxide, which the added thickness mostly repeats.", "note": "This is one small glass. Its step scatters from glass to glass by 0.6 to 1.2 V, depending on the layer, so only the mean of many is a prediction. A state's shares are as our DFT code divides it among the atoms, and another division would give other shares.", "caution": "Some of these results are doubtful; see the notes after them.", "zero_of_the_shifts": "The blank only adds HfO₂ to HfO₂, which should shift nothing, yet its vacuum step lies 0.26 ± 0.05 V from that of the stack with no layer, for an unknown cause. So the zero of these shifts is unsure by about that much, and those from the blank were mostly more negative than the measured ones.", "threshold_shift_of_all_cells_V": {"mean": -0.308, "standard_error": 0.074, "cells": 126, "mean_from_the_stack_with_no_layer": -0.041}, "r2SCAN": {"vacuum_step_hafnia_less_silica_eV": -1.705, "slab_gap_eV": 3.274, "highest_filled_state_shares": {"O": 0.94, "Si": 0.02, "Hf": 0.01, "Dy": 0.03, "Nb": 0.01}, "lowest_empty_state_shares": {"O": 0.32, "Si": 0.03, "Hf": 0.0, "Dy": 0.0, "Nb": 0.65}, "threshold_shift_V": -0.294, "largest_force_left_eV_per_angstrom": 0.104, "dopants": {"Dy": {"effective_coordination_number": 5.07, "oxygen_bond_angstrom": 2.247, "share_of_its_oxygens_on_Si": 0.29, "share_of_its_oxygens_on_Hf": 0.41}, "Nb": {"effective_coordination_number": 4.52, "oxygen_bond_angstrom": 1.922, "share_of_its_oxygens_on_Si": 0.28, "share_of_its_oxygens_on_Hf": 0.44}}, "Si_O_Si_bridges": 43, "oxygens_on_one_Si": 10, "O_O_bonds": 0}, "HSE06_on_that_structure": {"vacuum_step_hafnia_less_silica_eV": -1.831, "slab_gap_eV": 4.403}, "structure_from_the_learned_potentials": {"cell_angstrom": [10.5, 10.5, 30.0], "elements": "O O O O Si O O Si O O O Si O O Si O O Si O O O O O O O O O O Si O Si O Si O O Si O Si O O O O Si O Si O O Si O O Si Si Si O O Si O O O O O Si Si O Si Si O Si Si Si O O O O O O O O O O O Hf Hf O Hf Hf O O O O O O O O O O O O O Hf O Hf O Hf O O O Hf O O O O Hf O O O O O Hf O Hf O Hf Hf Hf Hf Hf Hf Hf Hf O O O Hf Hf O O Hf O O O Hf O Hf Dy O O O O Nb Dy Nb Nb Dy Nb O Dy O O O O O O O O O O O", "tags": "101111010100111100110011010010011000100010010101010101110000000101001001112111112221212111222121222222121211122211112212112111112122122222221112111111111111111111111111", "positions_angstrom": [[0.728, 1.8, 10.093], [8.316, 8.392, 5.661], [6.803, 2.967, 12.722], [5.449, 8.691, 13.024], [3.408, 1.468, 12.201], [7.128, 9.14, 18.334], [6.318, 6.711, 5.482], [5.416, 3.679, 13.353], [1.421, 1.264, 5.736], [7.93, 9.54, 12.759], [6.534, 1.057, 6.161], [5.37, 5.598, 6.174], [5.647, 9.656, 10.577], [4.265, 5.203, 9.893], [6.925, 8.681, 13.722], [1.763, 1.872, 12.28], [9.181, 1.003, 5.802], [1.27, 0.757, 9.033], [10.161, 10.488, 11.696], [9.622, 2.477, 12.235], [0.269, 9.429, 5.937], [5.67, 9.144, 5.969], [9.827, 7.89, 12.122], [3.226, 7.581, 8.969], [2.613, 5.385, 7.777], [1.935, 2.306, 18.629], [7.86, 4.992, 8.339], [8.038, 2.604, 7.519], [5.434, 5.485, 10.992], [3.978, 0.631, 5.937], [2.709, 4.539, 6.393], [9.407, 6.059, 10.358], [5.008, 8.481, 11.492], [3.137, 3.019, 6.69], [5.168, 0.045, 8.234], [8.206, 8.943, 8.561], [1.603, 9.748, 9.71], [0.126, 0.5, 6.32], [1.202, 4.577, 5.801], [2.591, 0.856, 8.106], [4.169, 2.703, 12.961], [9.595, 8.329, 7.983], [6.825, 8.054, 6.244], [5.685, 7.079, 10.952], [2.78, 1.459, 6.605], [4.033, 1.244, 10.654], [8.992, 4.563, 5.999], [0.032, 6.59, 11.445], [10.44, 6.802, 6.008], [6.602, 1.576, 10.122], [10.389, 5.257, 6.482], [2.325, 8.321, 10.117], [3.793, 6.082, 8.618], [1.251, 7.215, 10.566], [9.067, 3.516, 9.962], [9.09, 9.242, 11.66], [3.939, 5.173, 5.505], [8.042, 10.459, 7.996], [7.034, 8.044, 7.873], [0.086, 0.824, 7.932], [4.993, 6.322, 7.575], [9.786, 8.22, 6.367], [7.77, 4.099, 6.989], [8.411, 9.063, 10.168], [9.235, 4.966, 9.208], [5.301, 0.533, 9.834], [6.305, 4.276, 6.33], [5.329, 0.082, 6.612], [0.28, 1.494, 11.629], [7.97, 1.132, 6.884], [10.423, 5.112, 8.116], [3.398, 8.518, 11.335], [8.374, 6.581, 17.015], [9.894, 3.59, 20.798], [5.74, 7.049, 24.463], [1.935, 7.088, 20.708], [4.632, 3.537, 20.859], [7.406, 1.746, 18.781], [4.626, 0.026, 20.794], [5.506, 7.327, 16.509], [8.502, 1.798, 22.701], [1.782, 8.795, 24.09], [4.369, 0.046, 22.99], [5.078, 5.035, 12.488], [9.616, 3.548, 22.99], [6.039, 5.254, 20.383], [5.78, 5.292, 22.507], [1.03, 4.335, 15.986], [1.885, 0.159, 17.263], [9.883, 7.0, 20.834], [8.182, 7.044, 24.516], [2.93, 0.045, 24.514], [3.253, 5.296, 22.702], [4.608, 7.075, 20.853], [0.489, 7.048, 24.462], [9.771, 8.686, 18.931], [5.74, 3.545, 24.465], [0.532, 8.794, 22.505], [2.93, 3.545, 24.518], [1.782, 5.295, 24.09], [8.181, 0.045, 24.514], [7.034, 8.794, 24.091], [9.214, 5.017, 14.957], [1.782, 1.793, 24.09], [0.4, 7.11, 16.832], [0.53, 5.296, 22.503], [9.906, 10.489, 20.819], [0.714, 8.766, 20.392], [7.094, 3.442, 20.672], [3.253, 1.797, 22.701], [8.504, 8.795, 22.701], [8.502, 5.296, 22.7], [8.579, 6.912, 18.97], [7.192, 10.463, 20.551], [0.478, 5.428, 12.446], [4.376, 10.217, 16.701], [8.181, 3.547, 24.517], [5.78, 1.787, 22.508], [3.326, 6.988, 19.255], [0.53, 1.787, 22.506], [3.33, 3.63, 19.304], [7.084, 7.172, 20.331], [7.033, 1.794, 24.092], [5.927, 8.875, 20.379], [3.341, 0.062, 18.696], [0.756, 5.326, 20.421], [0.842, 1.828, 20.414], [8.564, 3.46, 19.177], [4.367, 3.547, 22.994], [5.98, 1.725, 20.343], [2.93, 7.045, 24.515], [5.781, 8.793, 22.507], [1.951, 3.577, 20.794], [9.619, 0.046, 22.988], [7.033, 5.295, 24.092], [3.253, 8.796, 22.7], [0.49, 3.547, 24.459], [4.368, 7.047, 22.991], [5.74, 0.047, 24.463], [0.489, 0.046, 24.462], [9.91, 1.737, 19.012], [8.667, 0.071, 19.055], [9.966, 5.377, 18.827], [9.618, 7.046, 22.988], [0.45, 2.044, 16.951], [4.536, 8.768, 18.829], [9.742, 10.384, 17.105], [3.548, 0.207, 13.141], [6.687, 4.464, 10.615], [5.871, 9.047, 16.815], [7.012, 5.778, 15.468], [0.62, 9.022, 17.0], [10.083, 5.327, 16.596], [2.614, 0.222, 15.041], [7.634, 2.892, 11.034], [4.62, 5.306, 18.93], [0.349, 3.796, 13.837], [9.267, 3.579, 17.229], [1.951, 8.512, 18.585], [6.754, 9.458, 15.191], [1.912, 0.058, 20.218], [2.157, 5.315, 18.887], [1.19, 9.123, 15.287], [1.168, 1.84, 14.955], [4.472, 1.804, 18.889], [7.358, 7.181, 13.986], [5.73, 4.102, 14.842], [7.416, 5.134, 18.913]]}, "structure_after_r2SCAN": {"cell_angstrom": [10.5, 10.5, 30.0], "elements": "O O O O Si O O Si O O O Si O O Si O O Si O O O O O O O O O O Si O Si O Si O O Si O Si O O O O Si O Si O O Si O O Si Si Si O O Si O O O O O Si Si O Si Si O Si Si Si O O O O O O O O O O O Hf Hf O Hf Hf O O O O O O O O O O O O O Hf O Hf O Hf O O O Hf O O O O Hf O O O O O Hf O Hf O Hf Hf Hf Hf Hf Hf Hf Hf O O O Hf Hf O O Hf O O O Hf O Hf Dy O O O O Nb Dy Nb Nb Dy Nb O Dy O O O O O O O O O O O", "tags": "101111010100111100110011010010011000100010010101010101110000000101001001112111112221212111222121222222121211122211112212112111112122122222221112111111111111111111111111", "positions_angstrom": [[0.687, 1.793, 10.077], [8.316, 8.392, 5.661], [6.699, 2.919, 12.665], [5.386, 8.697, 12.997], [3.312, 1.439, 12.142], [6.765, 8.817, 18.174], [6.318, 6.711, 5.482], [5.305, 3.613, 13.282], [1.421, 1.264, 5.736], [7.881, 9.56, 12.759], [6.534, 1.057, 6.161], [5.37, 5.598, 6.174], [5.618, 9.669, 10.571], [4.252, 5.209, 9.904], [6.863, 8.672, 13.684], [1.671, 1.842, 12.254], [9.181, 1.003, 5.802], [1.27, 0.757, 9.033], [10.123, 10.446, 11.669], [9.518, 2.415, 12.186], [0.269, 9.429, 5.937], [5.67, 9.144, 5.969], [9.779, 7.875, 12.141], [3.204, 7.572, 8.965], [2.613, 5.385, 7.777], [1.512, 2.056, 18.417], [7.86, 4.992, 8.339], [8.038, 2.604, 7.519], [5.431, 5.5, 10.991], [3.978, 0.631, 5.937], [2.709, 4.539, 6.393], [9.378, 6.089, 10.33], [4.973, 8.485, 11.462], [3.137, 3.019, 6.69], [5.168, 0.045, 8.234], [8.206, 8.943, 8.561], [1.592, 9.748, 9.708], [0.126, 0.5, 6.32], [1.202, 4.577, 5.801], [2.591, 0.856, 8.106], [4.034, 2.739, 12.8], [9.595, 8.329, 7.983], [6.825, 8.054, 6.244], [5.674, 7.092, 10.937], [2.78, 1.459, 6.605], [3.943, 1.203, 10.602], [8.992, 4.563, 5.999], [-0.012, 6.591, 11.438], [10.44, 6.802, 6.008], [6.534, 1.6, 10.093], [10.389, 5.257, 6.482], [2.295, 8.31, 10.107], [3.793, 6.082, 8.618], [1.22, 7.219, 10.582], [9.059, 3.526, 9.965], [9.035, 9.216, 11.665], [3.939, 5.173, 5.505], [8.042, 10.459, 7.996], [7.034, 8.044, 7.873], [0.086, 0.824, 7.932], [4.993, 6.322, 7.575], [9.786, 8.22, 6.367], [7.77, 4.099, 6.989], [8.372, 9.045, 10.172], [9.235, 4.966, 9.208], [5.253, 0.536, 9.821], [6.305, 4.276, 6.33], [5.329, 0.082, 6.612], [0.205, 1.454, 11.592], [7.97, 1.132, 6.884], [10.423, 5.112, 8.116], [3.366, 8.507, 11.322], [8.062, 6.322, 16.86], [9.501, 3.306, 20.578], [5.343, 6.752, 24.25], [1.543, 6.802, 20.499], [4.235, 3.251, 20.644], [7.01, 1.442, 18.573], [4.222, -0.288, 20.568], [5.228, 7.148, 16.161], [8.106, 1.5, 22.487], [1.386, 8.497, 23.876], [3.972, -0.252, 22.776], [5.096, 5.054, 12.502], [9.22, 3.25, 22.776], [5.641, 4.966, 20.174], [5.384, 4.995, 22.294], [0.738, 4.086, 15.912], [1.499, -0.107, 17.072], [9.487, 6.712, 20.63], [7.785, 6.746, 24.302], [2.533, -0.252, 24.3], [2.857, 4.998, 22.488], [4.207, 6.779, 20.637], [0.092, 6.75, 24.248], [9.419, 8.399, 18.714], [5.343, 3.248, 24.251], [0.136, 8.496, 22.291], [2.534, 3.248, 24.304], [1.385, 4.998, 23.876], [7.785, -0.253, 24.3], [6.638, 8.497, 23.877], [8.982, 4.822, 14.774], [1.386, 1.496, 23.876], [0.11, 6.848, 16.632], [0.134, 4.998, 22.29], [9.51, 10.184, 20.61], [0.344, 8.49, 20.182], [6.691, 3.143, 20.455], [2.856, 1.499, 22.487], [8.108, 8.497, 22.487], [8.105, 4.999, 22.486], [8.201, 6.644, 18.829], [6.794, 10.177, 20.358], [0.4, 5.399, 12.419], [4.007, 9.964, 16.513], [7.784, 3.249, 24.303], [5.384, 1.49, 22.294], [2.938, 6.695, 19.043], [0.133, 1.489, 22.292], [2.941, 3.342, 19.08], [6.694, 6.882, 20.176], [6.636, 1.496, 23.878], [5.546, 8.578, 20.174], [2.973, -0.253, 18.496], [0.383, 5.034, 20.22], [0.454, 1.556, 20.197], [8.164, 3.158, 18.958], [3.971, 3.249, 22.78], [5.588, 1.432, 20.13], [2.534, 6.747, 24.301], [5.384, 8.496, 22.293], [1.574, 3.288, 20.593], [9.222, -0.251, 22.775], [6.637, 4.998, 23.878], [2.856, 8.498, 22.486], [0.093, 3.25, 24.246], [3.972, 6.75, 22.777], [5.344, -0.251, 24.249], [0.093, -0.252, 24.248], [9.511, 1.445, 18.81], [8.287, -0.222, 18.863], [9.612, 5.12, 18.63], [9.222, 6.748, 22.774], [0.04, 1.765, 16.748], [4.184, 8.457, 18.588], [9.354, 10.117, 16.906], [3.468, 0.2, 13.102], [6.688, 4.497, 10.609], [5.537, 8.832, 16.632], [6.801, 5.67, 15.217], [0.249, 8.774, 16.781], [9.773, 5.085, 16.471], [2.277, 0.004, 14.865], [7.592, 2.893, 11.005], [4.246, 5.021, 18.708], [0.205, 3.713, 13.742], [8.891, 3.321, 17.032], [1.594, 8.248, 18.383], [6.599, 9.382, 15.172], [1.512, -0.216, 19.997], [1.775, 5.032, 18.688], [0.812, 8.91, 15.072], [0.86, 1.616, 14.789], [4.068, 1.507, 18.692], [7.315, 7.172, 13.871], [5.531, 3.934, 14.806], [7.063, 4.871, 18.751]]}, "notes_on_the_results": {"known_limit": "Where our DFT code holds a lanthanide's 4f shell in the core, it uses pslibrary's PAW files with an added f projector. That projector was set by agreement with VASP, so a repeat in VASP isn't wholly independent. "}, "run_times": ["melt and quench of 2 cells with the learned potential PET-MAD, 64 runs (168 atoms): 1,987 to 5,715 s each on 4 vCPUs (AMD EPYC, Intel Xeon).", "r²SCAN relaxation in our DFT code, 127 runs (168 atoms): 121 to 622 s each on 16 vCPUs (AMD EPYC, Intel Xeon).", "HSE06 single point in our DFT code, 4 runs (168 atoms): 424 to 1,151 s each on 16 vCPUs (AMD EPYC, Intel Xeon)."]}